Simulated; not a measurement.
{"formula": "ScInSe3", "space_group": "Cmc2_1", "property": "Seebeck coefficient against doping and temperature", "of": {"carriers": "electrons"}, "method": {"name": "Boltzmann equation at a constant relaxation time, on HSE06's bands with spin–orbit coupling, as our own script fitted them to its levels and r²SCAN's", "program": "The DFT code and BoltzTraP2 26.3.1", "known_error": "In our tests on 16 doped crystals with gaps under 1 eV in r²SCAN, it missed 66 measured coefficients by 20 μV/K in the median, and nine in ten by under 70. Our checks add no k-points between the lines that a note describes, so a value can occasionally be off by several times what they show, above all where many bands cross near an edge, as in a supercell."}, "notes": ["Each mass is that of one parabolic band with as many electrons and the same conductivity or Seebeck coefficient.", "While one sign of carrier conducts, the coefficient depends on how the relaxation time changes with energy, and not on its length. The second set of values has scattering in proportion to the density of states, which in doped crystals missed measurements by more, nearly always falling short, and sometimes had the wrong sign.", "The highest power factor is sought among the dopings of 10¹⁷ to 10²¹ per cm³ that give the coefficient the carriers' own sign, and leave the Fermi level within 0.5 eV of the gap.", "Doping only moves the Fermi level in the static crystal's bands, which is crude at 10²¹ per cm³. Phonon drag and polarons are left out, and whether the crystal can be so doped or so heated isn't calculated."], "caution": "Some of these results are doubtful; see the notes after them.", "values": {"net_doping_per_cm3": [1e+18, 1e+19, 1e+20, 1e+21], "seebeck_coefficient_microvolt_per_K": {"300 K": [-541, -343, -151, -23], "600 K": [-606, -408, -211, -48], "900 K": [-642, -446, -248, -74]}, "seebeck_coefficient_with_scattering_by_density_of_states_microvolt_per_K": {"300 K": [-518, -322, -139, -13], "600 K": [-590, -392, -197, -26], "900 K": [-622, -426, -229, -41]}, "seebeck_coefficient_by_axis_microvolt_per_K": {"a": {"300 K": [-541, -343, -152, -26], "600 K": [-609, -410, -214, -55], "900 K": [-647, -450, -253, -83]}, "b": {"300 K": [null, null, null, null], "600 K": [null, null, null, null], "900 K": [null, null, null, null]}, "c": {"300 K": [-540, -343, -151, -22], "600 K": [-605, -407, -210, -45], "900 K": [-641, -443, -246, -68]}}, "conductivity_over_relaxation_time_1e18_per_ohm_m_s": {"300 K": [0.057, 0.57, 5.7, 47], "600 K": [0.055, 0.55, 5.5, 46], "900 K": [0.053, 0.53, 5.2, 45]}, "conductivity_over_relaxation_time_by_axis_1e18_per_ohm_m_s": {"a": {"300 K": [0.057, 0.57, 5.7, 51], "600 K": [0.056, 0.56, 5.6, 51], "900 K": [0.055, 0.55, 5.5, 50]}, "b": {"300 K": [null, null, null, null], "600 K": [null, null, null, null], "900 K": [null, null, null, null]}, "c": {"300 K": [0.11, 1.1, 11, 91], "600 K": [0.11, 1.1, 11, 88], "900 K": [0.1, 1.0, 10, 85]}}, "undoped_seebeck_coefficient_microvolt_per_K": {"600 K": -236, "900 K": -224}, "undoped_seebeck_coefficient_with_scattering_by_density_of_states_microvolt_per_K": {"600 K": 129, "900 K": -74}, "undoped_seebeck_coefficient_by_axis_microvolt_per_K": {"a": {"600 K": -642, "900 K": -425}, "b": {"600 K": 1222, "900 K": 862}, "c": {"600 K": -915, "900 K": -636}}, "undoped_conductivity_over_relaxation_time_1e18_per_ohm_m_s": {"600 K": 3.1e-05, "900 K": 0.0033}, "undoped_conductivity_over_relaxation_time_by_axis_1e18_per_ohm_m_s": {"a": {"600 K": 2.4e-05, "900 K": 0.0029}, "b": {"600 K": 2.6e-05, "900 K": 0.0023}, "c": {"600 K": 4.1e-05, "900 K": 0.0048}}, "undoped_carriers_of_each_sign_per_cm3": {"600 K": 320000000000000.0, "900 K": 3.9e+16}, "fermi_level_above_the_conduction_band_bottom_eV": {"300 K": [-0.1, -0.04, 0.04, 0.3], "600 K": [-0.25, -0.13, 0.0, 0.3], "900 K": [-0.42, -0.24, -0.04, 0.28]}, "conductivity_mass_in_electron_masses": {"300 K": [0.49, 0.49, 0.5, 0.6], "600 K": [0.51, 0.51, 0.51, 0.61], "900 K": [0.53, 0.53, 0.54, 0.63]}, "seebeck_mass_in_electron_masses": {"300 K": [1.4, 1.4, 1.3, 0.77], "600 K": [1.2, 1.2, 1.1, 0.82], "900 K": [1.1, 1.1, 1.0, 0.85]}, "highest_power_factor_over_relaxation_time_1e10_W_per_m_K2_s": {"300 K": 13, "600 K": 26, "900 K": 38}, "doping_at_that_power_factor_per_cm3": {"300 K": 9e+19, "600 K": 2e+20, "900 K": 3e+20}, "seebeck_coefficient_at_that_power_factor_microvolt_per_K": {"300 K": -160, "600 K": -170, "900 K": -168}, "gap_of_these_bands_eV": 1.29}, "structure": {"cell": {"a": 3.884, "b": 19.191, "c": 6.852}, "sites": [["Sc", "4a", 0, 0.1662, 0], ["In", "4a", 0, 0.3608, 0.0144], ["Se", "4a", 0, 0.0838, 0.3145], ["Se", "4a", 0, 0.2454, 0.6566], ["Se", "4a", 0, 0.4135, 0.3617]], "relaxed_in": "r²SCAN+rVV10", "starting_structure": "a calculated one from the Alexandria database"}, "ground_state": {"method": "r²SCAN+rVV10", "program": "dft", "energy_above_hull_meV_per_atom": 62, "magnetic_order": "none"}, "notes_on_the_results": {"notes": ["The bands are r²SCAN's, corrected by a fit to HSE06's own levels at 42 k-points. Near the edges the fit misses a point that is left out of it by about 2 meV, on average.", "The bands have a gap of 1.29 eV, against a gap of 0.86 eV in r²SCAN with spin–orbit coupling.", "Within 0.3 eV of their bottom, the conduction bands have minima at the zone-boundary point k = (0.5, 0.5, 0.5) (one valley) and at the zone-boundary point k = (0.5, 0.5, 0.5) (one valley, 0.02 eV higher). Here k is in the reciprocal axes of the conventional cell. Valleys with a barrier of under 15 meV between them count as one. Where two bands cross, the interpolation can make the crossing look like a valley.", "The sums count the calculated bands' states within 1.2 eV of the band edges, with BoltzTraP2's limit on the Fermi function's argument (fd._FD_XMAX) set to 60. For the second set, our script finds the mean squared velocity at each energy in bins of 0.005 meV, on up to eight randomly shifted k-meshes.", "BoltzTraP2 interpolated the bands from 977 k-points that symmetry leaves distinct, and misses further points near the edges by about 1 meV. The crystal's lattice planes lie up to 9.6 Å apart, so each k-point near a band edge was put on a line of 16 across the zone, at right angles to those planes. As a check, the sums were repeated with lines of half as many, and with a Fourier series that is smoother from one line to the next, each time with other random shifts. That changes the given tables of Seebeck coefficients and conductivities by 5% or less, with a coefficient's size taken as at least 86 μV/K and at most 500. The values along an axis are null wherever it conducts under 2% as well as the best, since the fit's errors of a few meV can exceed the bands' own dispersion along it.", "The undoped values hang on the gap, and the coefficient above all on the assumption that electrons and holes have the same relaxation time. At 600 K the two sets disagree even in its sign, so the bands alone don't settle it. At 600 and 900 K they hold only for a perfect crystal, since a real one's defects can outnumber so few carriers. At 300 K so few carriers cross the gap that they aren't given.", "The values without an axis are for grains of all orientations side by side. It can conduct under 5% as well along b as it does at best, so the coefficient there is of little use, and a few carriers of the other sign can set it.", "The remaining notes are on the crystal's structure and ground state.", "At its size, the gap in r²SCAN+rVV10 is typically 20 to 40% too narrow, by our tests, and can be under half the real one."]}, "run_times": {"this_property": ["r²SCAN single point, 2 runs (10 atoms): 10 s (36 k-points) and 33 s (144 k-points) on 4 vCPUs (Intel Xeon).", "r²SCAN single point with band energies, 2 runs (10 atoms, 135 k-points): 26 s (bands at 24 k-points) and 41 s (bands at 118 k-points) on 4 vCPUs.", "r²SCAN single point with band energies (10 atoms, 135 k-points, bands at 10 k-points): 3 s on one H100 GPU.", "r²SCAN+SOC single point with band energies, 7 runs (10 atoms, 120 k-points): from 16 s (bands at 4 k-points) to 53 s (bands at 80 k-points) on 16 vCPUs (AMD EPYC), summing to 4.1 min.", "Gaussian-process model of a hybrid's correction to the bands, 3 runs: 1 to 2 s each on 4 vCPUs (AMD EPYC), summing to 5 s.", "HSE06+SOC single point with band energies, 4 runs (10 atoms, 36 k-points, light settings): from 1.8 min to 2.3 min (both of those: bands at 9 k-points) on 32 vCPUs (AMD EPYC), summing to 8.2 min.", "r²SCAN+SOC single point with band energies, 7 runs (10 atoms, 120 k-points, bands at 104 k-points): 3.2 to 8.2 min each on 16 vCPUs (Intel Xeon), summing to 37 min.", "BoltzTraP2, band interpolation and Boltzmann transport, 3 runs (10 atoms, 18 bands): from 19 s to 21 s (both of those: 977 irreducible k-points) on 4 vCPUs (Intel Xeon), summing to 60 s.", "BoltzTraP2, band interpolation and search for valleys (10 atoms, 18 bands, 255 irreducible k-points): 3 s on 4 vCPUs (Intel Xeon).", "Together these used 16 vCPU-hours and 3 s of an H100."]}}